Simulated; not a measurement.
{"material": "amorphous Hf₃₇Zr₃₃Al₃₀ oxynitride with 15% N", "family": "amorphous high-κ oxides", "design": {"base": "Zr", "second": "Hf", "second_percent": 37, "third": "Al", "third_percent": 30, "fourth": null, "fourth_percent": 0, "nitrogen": 15}, "nominal_atomic_percent": {"Al": 11.03, "Hf": 13.6, "N": 9.49, "O": 53.76, "Zr": 12.13}, "method": "One cell of this glass, which learned potentials quenched from the melt and DFT then relaxed. One cell's values scatter about the glass's. Springs kept the hot anions from pairing. So fast a quench leaves more disorder than a real glass has, and the composition may really crystallise or unmix. VASP then calculated the cells in r²SCAN+rVV10 at one k-point, without spin. A cell counts as relaxed if no force is over 0.15 eV/Å. A learned potential proposes how the ions follow a strain or a field, and directions in which it slides are pinned. That can leave one cell's modulus a fifth too high. The moduli are Voigt's averages, an upper bound. Neighbours are counted within 1.32 times the cation's usual distance to its three nearest anions, and their means are over the cations. The mean bond length averages each kind of bond's median. The formation energy is from the elements' crystals and molecules, whose runs had their own cutoff and k-meshes, with no correction. The electrons' responses are plain r²SCAN's. The spectrum is of independent electrons on a finer mesh, with the empty bands raised by HSE06's shift. Tauc's line is fitted where α is 30,000 to 200,000 per cm, and no gap is given where it ends well below the cells' lowest transitions. The index is at 633 nm, from ε∞ in a finite field, with that spectrum's dispersion.", "check_against_measurements": {"summary": "Against measurements on dense films and bulk glasses of oxides and oxynitrides, this method's mean error, and its root-mean-square error in a change, were: density 1% low and 5% (45 cases); Young's modulus 18% low and 21% (29 cases); index 1% high and 3% (34 cases); dielectric constant κ 3% low and 37% (76 cases); Tauc gap 13% low and 23% (31 cases, and 1 with no value). Over amorphous materials of all sorts, they were 1% high and 2% for 50 bond lengths, and 1% high and 13% for 53 coordination numbers. No formation energy or thermal conductivity was compared.", "properties": {"density": {"bar": "met", "least_change_taken_as_resolved": "12%"}, "Young's modulus": {"bar": "missed, with an error in a change of 21% (23% among films), against a bar of 11% and 64% for predicting no change", "least_change_taken_as_resolved": "26%"}, "refractive index": {"bar": "missed, with an error in a change of 4.1% among films, against a bar of 3.5% and 19% for predicting no change", "least_change_taken_as_resolved": "7%"}, "dielectric constant κ": {"bar": "missed, with an error in a change of 37% (45% among films), against a bar of 15% and 90% for predicting no change", "least_change_taken_as_resolved": "57%"}, "Tauc gap": {"bar": "missed, with an error in a change of 23%, against a bar of 9% and 39% for predicting no change", "least_change_taken_as_resolved": "26%"}, "mean bond length": {"bar": "missed, with an error in a change of 2.7% among films, against a bar of 2% and 22% for predicting no change", "least_change_taken_as_resolved": "4%"}, "mean coordination number": {"bar": "missed, with an error in a change of 13% (15% among films), against a bar of 10% and 69% for predicting no change", "least_change_taken_as_resolved": "17%"}}}, "known_limit": "In the comparison with measurements, five of nine films with much La or Zr had a calculated κ of 1.6 to 1.8 times the measured one, though two of LaLuO₃ had a third too little. So a rise in κ that comes from adding either may not be real.", "atoms_in_the_cell": {"Al": 11, "Hf": 13, "N": 9, "O": 53, "Zr": 12}, "density_g_per_cm3": 6.428, "youngs_modulus_gpa": 146.75, "mean_coordination": 5.472, "mean_bond_length_angstrom": 2.055, "formation_energy_ev_per_atom": -3.241, "static_dielectric_constant": 17.217, "refractive_index": 2.112, "tauc_gap_ev": 4.231, "bulk_modulus_gpa": 139.374, "shear_modulus_gpa": 55.398, "electronic_dielectric_constant": 4.295, "hse06_gap_between_levels_at_gamma_ev": 4.228, "failures": [], "structure_from_the_learned_potential": {"cubic_cell_side_angstrom": 10.661, "positions_angstrom": {"Al": [[9.032, 0.732, 5.711], [9.528, 5.565, 1.175], [3.048, 0.274, 6.436], [5.556, 9.38, 2.476], [6.15, 0.705, 6.456], [10.435, 3.26, 7.292], [7.014, 1.418, 3.388], [8.13, 1.891, 8.488], [5.579, 4.83, 6.159], [0.318, 6.548, 3.539], [6.66, 4.472, 3.57]], "Hf": [[7.757, 2.993, 0.808], [2.248, 6.31, 0.543], [5.14, 7.967, 5.613], [7.607, 10.324, 0.401], [7.863, 9.08, 8.166], [2.522, 9.068, 3.417], [7.961, 7.806, 3.173], [2.092, 3.621, 5.741], [10.52, 8.609, 5.881], [1.986, 2.282, 1.74], [2.002, 3.243, 9.398], [0.165, 0.248, 8.693], [2.437, 9.816, 0.424]], "N": [[8.888, 7.783, 5.034], [1.443, 4.15, 7.575], [9.134, 4.021, 1.946], [6.291, 9.808, 9.438], [3.641, 7.778, 7.065], [8.658, 1.545, 4.103], [3.342, 10.397, 4.686], [9.68, 6.965, 2.324], [6.848, 6.076, 2.766]], "O": [[0.255, 2.92, 5.52], [3.909, 9.358, 1.905], [1.551, 8.143, 1.466], [9.026, 9.454, 2.014], [8.45, 3.292, 9.529], [1.607, 0.004, 7.349], [4.651, 0.117, 7.212], [6.49, 1.814, 7.811], [0.291, 2.275, 8.79], [6.315, 6.351, 5.665], [6.472, 0.185, 2.258], [6.577, 2.967, 2.601], [8.676, 8.723, 10.113], [6.206, 8.83, 4.026], [9.31, 4.653, 7.419], [2.429, 5.561, 5.272], [10.219, 5.369, 4.637], [8.249, 6.993, 7.822], [8.715, 0.433, 9.285], [9.804, 9.591, 7.51], [3.673, 10.302, 9.596], [5.469, 6.699, 9.495], [7.838, 4.276, 4.879], [6.257, 4.426, 10.558], [5.914, 1.364, 4.817], [3.747, 1.482, 2.134], [6.546, 1.511, 10.602], [4.091, 4.764, 7.068], [0.328, 2.244, 2.836], [4.117, 5.874, 1.47], [9.224, 1.865, 7.076], [6.162, 8.527, 7.209], [7.657, 10.486, 6.418], [5.099, 4.309, 4.491], [8.765, 1.255, 1.285], [10.322, 10.435, 4.88], [3.244, 2.03, 6.008], [6.497, 4.607, 7.698], [2.881, 5.407, 9.365], [0.599, 9.653, 10.187], [3.982, 2.805, 9.243], [3.035, 7.931, 10.151], [0.568, 7.135, 7.011], [2.747, 3.354, 3.636], [3.819, 7.449, 3.956], [1.882, 1.346, 10.616], [6.583, 8.405, 1.368], [1.39, 10.562, 2.287], [1.679, 5.812, 2.61], [1.028, 8.013, 4.284], [0.199, 6.236, 0.065], [1.911, 3.973, 0.623], [8.187, 6.091, 0.099]], "Zr": [[8.005, 5.27, 8.904], [6.137, 6.368, 0.903], [10.03, 0.443, 2.859], [8.584, 5.971, 5.933], [9.621, 3.486, 3.877], [4.831, 4.722, 9.03], [10.191, 8.19, 0.653], [5.178, 0.949, 9.26], [2.284, 6.234, 7.312], [4.021, 1.659, 4.064], [4.604, 8.497, 8.769], [3.476, 5.498, 3.48]]}}, "structure_relaxed_by_dft": {"cubic_cell_side_angstrom": 10.657, "positions_angstrom": {"Al": [[9.043, 0.736, 5.717], [9.533, 5.556, 1.167], [3.051, 0.265, 6.443], [5.555, 9.375, 2.466], [6.15, 0.704, 6.452], [10.438, 3.269, 7.285], [7.006, 1.418, 3.384], [8.131, 1.903, 8.484], [5.58, 4.81, 6.162], [0.322, 6.539, 3.531], [6.647, 4.474, 3.572]], "Hf": [[7.749, 2.996, 0.809], [2.25, 6.295, 0.549], [5.156, 7.966, 5.613], [7.613, 10.321, 0.394], [7.871, 9.08, 8.153], [2.523, 9.048, 3.408], [7.964, 7.818, 3.155], [2.108, 3.617, 5.747], [10.508, 8.614, 5.867], [1.982, 2.278, 1.75], [1.996, 3.242, 9.409], [0.16, 0.265, 8.703], [2.439, 9.811, 0.424]], "N": [[8.863, 7.79, 5.035], [1.446, 4.155, 7.576], [9.146, 4.007, 1.938], [6.301, 9.806, 9.43], [3.64, 7.78, 7.057], [8.653, 1.537, 4.1], [3.329, 10.387, 4.683], [9.676, 6.96, 2.318], [6.842, 6.084, 2.772]], "O": [[0.264, 2.922, 5.516], [3.911, 9.335, 1.898], [1.554, 8.138, 1.469], [9.029, 9.44, 2.0], [8.436, 3.3, 9.531], [1.622, 0.027, 7.381], [4.655, 0.11, 7.216], [6.494, 1.807, 7.811], [0.28, 2.295, 8.787], [6.311, 6.335, 5.679], [6.478, 0.181, 2.252], [6.577, 2.97, 2.604], [8.674, 8.722, 10.095], [6.189, 8.837, 4.023], [9.308, 4.658, 7.407], [2.414, 5.567, 5.276], [10.207, 5.366, 4.62], [8.245, 6.996, 7.823], [8.719, 0.445, 9.282], [9.812, 9.608, 7.499], [3.697, 10.298, 9.616], [5.47, 6.696, 9.492], [7.823, 4.262, 4.88], [6.233, 4.42, 10.573], [5.909, 1.356, 4.814], [3.748, 1.461, 2.127], [6.552, 1.516, 10.598], [4.084, 4.751, 7.059], [0.325, 2.237, 2.844], [4.107, 5.877, 1.476], [9.222, 1.879, 7.071], [6.164, 8.541, 7.2], [7.661, 10.493, 6.415], [5.091, 4.312, 4.494], [8.765, 1.253, 1.292], [10.334, 10.444, 4.883], [3.249, 2.013, 6.001], [6.492, 4.597, 7.703], [2.878, 5.381, 9.374], [0.606, 9.65, 10.179], [3.977, 2.8, 9.236], [3.015, 7.923, 10.135], [0.55, 7.132, 6.999], [2.737, 3.345, 3.631], [3.814, 7.446, 3.97], [1.866, 1.356, 10.603], [6.593, 8.399, 1.368], [1.408, 10.565, 2.27], [1.677, 5.809, 2.608], [1.015, 8.01, 4.273], [0.202, 6.228, 0.058], [1.911, 3.975, 0.64], [8.182, 6.072, 0.106]], "Zr": [[8.005, 5.28, 8.898], [6.122, 6.364, 0.906], [10.028, 0.441, 2.855], [8.564, 5.972, 5.924], [9.617, 3.483, 3.876], [4.825, 4.714, 9.027], [10.195, 8.186, 0.635], [5.177, 0.964, 9.26], [2.272, 6.241, 7.313], [4.016, 1.64, 4.06], [4.606, 8.505, 8.77], [3.473, 5.497, 3.486]]}}, "run_times": ["melt and quench on the learned potential PET-MAD-S 1.6 (with VASP's single points, to correct its pressure), 6 runs (98 to 103 atoms): 4,944 to 9,598 s each on 4 vCPUs (AMD EPYC).", "r²SCAN+rVV10 relaxation in VASP, 6 runs (98 to 103 atoms): 290 to 956 s each on 16 vCPUs (AMD EPYC).", "r²SCAN response to a field in VASP, 4 runs (98 atoms): 1,344 to 1,897 s each on 16 vCPUs (AMD EPYC, Intel Xeon).", "r²SCAN+rVV10 force constants in VASP, 4 runs (98 atoms): 437 to 934 s each on 16 vCPUs (AMD EPYC, Intel Xeon).", "r²SCAN+rVV10 elastic constants in VASP, 6 runs (98 to 103 atoms): 635 to 1,197 s each on 16 vCPUs (AMD EPYC, Intel Xeon).", "HSE06 levels in VASP, 4 runs (98 atoms): 138 to 516 s each on 16 vCPUs (AMD EPYC, Intel Xeon).", "r²SCAN optical spectrum in VASP, 4 runs (98 atoms): 402 to 722 s each on 16 vCPUs (AMD EPYC, Intel Xeon)."]}